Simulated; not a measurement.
{"formula": "Na2VCl4", "space_group": "Cmmm", "property": "refractive index and optical absorption", "method": {"name": "r²SCAN+U by independent particles, moved to HSE06's gap, without excitons, local fields, phonons or spin–orbit coupling", "program": "dft", "known_error": "We have no test on magnets, and in our tests on 54 other crystals with direct gaps over 1.2 eV, it missed the refractive index measured below the gap by 3% on average."}, "notes": ["In a magnet one shift for all transitions is crude, and those within an ion's own shell, which colour many such crystals, are missing.", "The onsets share the error of HSE06's gap. In our tests on 44 magnetic insulators of 3d metals, HSE06 missed the measured gap, mostly an edge of absorption, by 0.7 eV on average, and was usually too wide.", "The remaining notes are on the crystal's structure and ground state.", "In our tests on five chlorides and bromides, the gap in r²SCAN with a U was up to 1.5 eV too narrow.", "r²SCAN+U can choose the wrong magnetic order, or give one to a crystal that really has none."], "caution": "Some of these results are doubtful; see the notes after them.", "values": {"refractive_index_at_long_wavelengths": 1.64, "electronic_permittivity": 2.68, "refractive_index_at_589_nm": 1.66, "refractive_index_at_589_nm_by_polarisation": {"along a": 1.64, "along b": 1.66, "along c": 1.67}, "birefringence_at_long_wavelengths": 0.028, "birefringence_at_589_nm": 0.031, "abbe_number": 47, "onset_of_direct_absorption_at_1_per_μm_eV": 4.74, "onset_above_band_gap_eV": 0.28, "onset_of_direct_absorption_at_10_per_μm_eV": 5.88, "direct_absorption_at_589_nm_per_μm": 0, "efficiency_of_an_ideal_solar_cell_0.5_μm_thick_by_direct_absorption_percent": 0.0}, "structure": {"cell": {"a": 8.023, "b": 11.089, "c": 3.761}, "sites": [["Na", "4e", 0.25, 0.25, 0], ["V", "2c", 0.5, 0, 0.5], ["Cl", "4g", 0.2873, 0, 0], ["Cl", "4j", 0, 0.2733, 0.5]], "relaxed_in": "r²SCAN+U (U = 1 eV on V)", "starting_structure": "a calculated one, made by putting other elements into a structure from the Materials Project or the Crystallography Open Database and relaxing it with the learned potential PET-OMat"}, "ground_state": {"method": "r²SCAN+U", "program": "dft", "energy_above_hull_meV_per_atom": 2, "magnetic_order": "antiferromagnetic", "kind_of_order_is_decided_in_this_method": false}, "notes_on_the_results": {"notes": ["Every transition is moved up by 1.08 eV, which makes the least direct gap 4.50 eV, as in HSE06. The band gap in HSE06 is 4.46 eV, and without phonons nothing is absorbed between the two.", "The transition across r²SCAN+U's least direct gap is forbidden or nearly so: its Kane energy 2|p|²/m is under 0.01 eV. The first transition at that point whose mean Kane energy is 1 eV or more lies 2.68 eV higher.", "Some polarisation reaches 1 per μm at 4.71 eV, but from 4.80 to 5.55 eV none does, and only at 5.67 eV do they all. By axis, it is first reached at 5.55 eV along a, 5.67 eV along b and 4.71 eV along c. In between, the strongest absorption falls back to 0.00 per μm, at 5.04 eV.", "Up to 11 eV, the mean ε₂, smoothed by 0.1 eV, has peaks of 0.41 at 5.9 eV, 1.5 at 7.3 eV, 3.1 at 8.3 eV and 3.9 at 9.0 eV.", "A weaker band lies below the main absorption, and the onset at 1 per μm may be either's.", "The remaining notes are on the crystal's structure and ground state.", "The magnetic order is undecided, since the lowest states are too close to rank with confidence.", "The gap depends on the order: in r²SCAN+U and on the same k-points, another state, with a net moment of 3.0 μB per formula unit, has a gap that is 0.28 eV narrower."]}, "run_times": {"this_property": ["HSE06 single point with band energies (14 atoms, 3×3×3 k-mesh, bands at 9 k-points, spin-polarised): 15 s on 16 vCPUs (AMD EPYC).", "r²SCAN+U single point with independent-particle optics (14 atoms, 128 k-points, 64-point k-mesh for the optics, 131 bands, k·p interpolation between the k-points, spin-polarised): 79 s on 16 vCPUs (Intel Xeon).", "r²SCAN+U single point with independent-particle optics (14 atoms, 128 k-points, 1 k-point for the optics, 38 empty bands, spin-polarised): 14 s on 16 vCPUs (AMD EPYC).", "Together these used 29 vCPU-minutes."]}}